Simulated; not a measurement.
{"formula": "Mg2Pd5Si", "space_group": "Pbam", "property": "optical response and colour of a metal", "method": {"name": "r²SCAN", "program": "dft", "known_error": "In our tests on 21 metals, its reflectance near 633 nm missed the measured one by 4 percentage points in the median, but by 19 to 28 in copper, TiN and AuAl₂, and in an earlier test by 38 in VN."}, "notes": ["The spectrum is that of independent particles, without local fields or spin–orbit coupling. The free electrons' damping isn't calculated, but taken as 0.1 eV. The transitions between bands are smeared by 0.1 eV, and their lifetimes, which would smooth peaks and dips, are left out.", "A reflectance is a flat surface's at normal incidence, and the colour is that of its mirror reflection in daylight. They and ε are means over polarisations. The film is free-standing and has that mean ε, and the sunlight is AM1.5G. The sphere is far smaller than the wavelength, and a value for a range is a mean over photon energy.", "The lowest plasmon is taken as the first energy at which ε₁ rises through zero with an ε₂ under 2, or under 5 if that zero is sharp."], "values": {"unscreened_plasma_energy_of_free_electrons_eV": 3.53, "polarisation_of_plasmon_and_onset": "none, as they are those of the mean ε", "lowest_plasmon_eV": null, "interband_onset_eV": null, "reflectance_percent": {"450 nm": 58, "550 nm": 61, "633 nm": 67, "650 nm": 68}, "permittivity_at_633_nm": {"ε1": -12, "ε2": 21}, "interband_ε2": {"0.5 eV": 28, "0.75 eV": 42, "1 eV": 59, "1.25 eV": 45, "1.5 eV": 39, "2 eV": 19, "3 eV": 9.4, "5 eV": 5.7}, "plasmonic_quality_−ε1/ε2_at_633_nm": 0.58, "colour_CIELAB": {"L*": 83, "a*": 2, "b*": 4, "C*": 4}, "sunlight_absorbed_by_an_opaque_piece_percent": 36, "daylight_through_a_10_nm_film_percent": 25, "width_of_hyperbolic_range_eV": 0.0, "absorption_of_a_small_sphere_in_water_um2_per_um3": {"400 to 700 nm": 19, "700 to 1350 nm": 3.4}, "mean_interband_ε2_from_800_to_2500_nm": 45}, "structure": {"cell": {"a": 5.433, "b": 10.541, "c": 4.081}, "sites": [["Mg", "4g", 0.1637, 0.1434, 0], ["Pd", "2b", 0, 0, 0.5], ["Pd", "4g", 0.1783, 0.3995, 0], ["Pd", "4h", 0.0778, 0.7323, 0.5], ["Si", "2d", 0, 0.5, 0.5]], "relaxed_in": "r²SCAN", "starting_structure": "a calculated one from the Alexandria database"}, "ground_state": {"method": "r²SCAN", "program": "dft", "energy_above_hull_meV_per_atom": 0, "magnetic_order": "none"}, "notes_on_the_results": {"notes": ["The free electrons' plasma energy is 3.53 eV (3.6 along a, 3.5 along b and 3.5 along c). The mean ε₁ first rises through zero at 0.52 eV, but with an ε₂ of 37 that is too damped to count as a plasmon. The mean ε has no plasmon up to 24 eV.", "Up to 8 eV, the mean ε₂ of the transitions between bands has a local peak of 59 at 1.0 eV. It is already over 1 at 0.3 eV, the lowest energy that is looked at, so no onset is given.", "At 633 nm, depending on the polarisation, it reflects 67% along a, 69% along b and 65% along c, a contrast of 5 points by the unrounded values.", "The absorption of a small sphere of it in water has no strong, clear peak between 0.5 and 5 eV, but rises to 69 μm² per μm³ by 5 eV. The sphere's plasmon needs ε₁ near −3.5 and a small ε₂.", "From 4.74 eV to 5.29 eV, ε₁ is negative for one polarisation and positive for another, and that is the widest of several such stretches. But to count as hyperbolic it has to be larger in size than ε₂ in both, and no such range is 0.05 eV wide. Within that stretch it comes nearest at 5.05 eV, where ε is 0.34 + 5.7i along a, −0.37 + 5.9i along b and −0.28 + 5.8i along c."]}, "run_times": {"this_property": ["r²SCAN single point with independent-particle optics (16 atoms, 252 k-points, 126-point k-mesh for the optics, 238 bands, k·p interpolation between the k-points): 5.5 min on 4 vCPUs (Intel Xeon)."]}}